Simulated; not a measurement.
{"formula": "Co4Ni3", "space_group": "Immm", "property": "surface energy and work function", "of": {"face": "(0 1 7)", "termination": "Co4Ni3, with Co4Ni3 at 2.02 Å beneath it as cut"}, "method": {"name": "r²SCAN on a slab", "program": "dft", "known_error": "In our r²SCAN tests on four faces of Fe and Ni, work functions were 0.25 to 1.0 eV too low, and Fe's mean surface energy matched measurement; other magnets' are untested."}, "notes": ["The slab was started in the crystal's magnetic order, and no other was tried at the face.", "The surface stress is rough: in our test on one face of a metal, it went from 0.8 to 1.9 N/m with the mesh and the thickness.", "The moments are sizes, for each element's outermost atoms, however deep those lie. Each is within a sphere whose radius is about 0.4 of its atom's shortest bond, so a change in that bond at the face changes the value by that alone.", "The cut breaks 38.0 Co–Ni (2.46 to 2.49 Å), 13.6 Co–Co (2.43 to 2.49 Å) and 5.4 Ni–Ni (2.43 Å) bonds per nm², for the two new faces together.", "The slab is bare and stoichiometric. A learned potential (PET-OMat) chose its cut and starting positions, from which r²SCAN relaxed it. A reconstruction may have been missed, and no other thickness was tried.", "The remaining notes are on the crystal's structure and ground state.", "r²SCAN puts the magnetic metals Cr, Fe and Co too low in energy beside many of their compounds, so one that has been made can seem unstable, most of all where that element is among its competing phases.", "r²SCAN can give a metal moments that are too large, or that the real one lacks, and can choose the wrong order."], "values": {"surface_energy_J_per_m2": 2.27, "work_function_eV": 5.02, "tensile_surface_stress_averaged_over_directions_N_per_m": 2.0, "outer_atoms_move_out_from_slab_middle_A": {"Co": -0.06, "Ni": -0.03}, "moment_within_spheres_of_topmost_atoms_μB": {"Co": 2.04, "Ni": 0.81}, "their_moment_within_spheres_in_the_crystal_μB": {"Co": 1.99, "Ni": 0.77}}, "structure": {"cell": {"a": 2.423, "b": 3.598, "c": 17.09}, "sites": [["Co", "4i", 0, 0, 0.286], ["Co", "4i", 0, 0, 0.4284], ["Ni", "2a", 0, 0, 0], ["Ni", "4i", 0, 0, 0.1423]], "relaxed_in": "r²SCAN", "starting_structure": "a calculated one from the Alexandria database", "slab": {"atoms": 42, "thickness_A": 12.1, "surface_cell": {"a": 2.42, "b": 15.27, "gamma": 85.4}}}, "ground_state": {"method": "r²SCAN", "program": "dft", "energy_above_hull_meV_per_atom": 23, "magnetic_order": "ferromagnetic"}, "run_times": {"this_property": ["The learned potential PET-OMat, first guess at the structure, which DFT may not use (7 atoms): 8 s on 4 vCPUs (AMD EPYC).", "The learned potential PET-OMat, screening and relaxations of candidate slabs, 3 runs (at most 96 atoms): from 38 s (1 face) to 1.9 min (14 faces) on 16 vCPUs (AMD EPYC), summing to 3.3 min.", "r²SCAN relaxation in a fixed cell, 6 runs (spin-polarised, cell with vacuum): from 72 s (28 atoms, 90 k-points, 4 steps) to 7.8 min (21 atoms, 75 k-points, 4 steps) on 16 vCPUs (Intel Xeon), summing to 25 min.", "r²SCAN single point, 11 runs (spin-polarised): from 57 s (14 atoms, 1,748 k-points) to 7.9 min (42 atoms, 92 k-points, cell with vacuum) on 16 vCPUs, summing to 38 min.", "Together these used 18 vCPU-hours.", "These runs were for 6 cuts of its faces together."]}}